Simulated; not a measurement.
{"molecule": "Cu(acac)(thf)", "what": "How (acetylacetonato)(tetrahydrofuran)copper ionises, takes up an electron and breaks into ions, in the gas", "formula": "C9H15CuO3", "ligands": {"acac": "acetylacetonato", "thf": "tetrahydrofuran"}, "about": "Each species is calculated as one molecule in vacuum, in its lowest form found. Molecules are chosen to fill series, and some have never been made.", "series": ["The ions of Cu(thf)X, in the gas", "The ions of Cu(acac)L (L neutral), in the gas", "Ions by the loss of X from Cu(thf)X, in the gas", "Ions by the loss of acac from Cu(acac)L (L neutral), in the gas", "Ions by the loss of thf from Cu(thf)X, in the gas", "Ions by the loss of L from Cu(acac)L (L neutral), in the gas"], "method": {"program": "PySCF 2.15.1, with density fitting. Our own code converges most of its orbitals, by direct minimisation, moves the atoms, and does some of its sums in a faster order.", "structures": "Relaxed in ωB97X-D3(BJ) and def2-TZVP (def2-SVP on C and H past 12 atoms), with core potentials beyond Kr, and with diffuse s and p functions for an anion. Differences of its forces gave the harmonic vibrations. Hirshfeld's charges and spins rest on spherical, spin-restricted Hartree–Fock atoms in their ground configurations, with fractional fillings.", "search": "A neutral's shapes, conformers and spins were searched with the learned potential OrbMol-v2, and then with DFT. Each ion was relaxed in its likely spins, first in def2-SVP, from the neutral's structure, from forms that the potential proposed and, with up to 8 atoms, from stretched and bent ones. It's the lowest form that any start reached, even if its bonds changed. Other isomers weren't searched for, and may lie lower.", "energies": "Differences of single points on those structures, with all electrons and scalar relativity (X2C), in x2c-TZVPPall with diffuse s, p and d functions (on H, x2c-TZVPall with a diffuse s). Each electronic state is the lowest found in ωB97X-D3(BJ), and the other methods start from it. Open shells are unrestricted, and so is a singlet where that was found to lower it. The main method is ωB97M-V, whose VV10 term is added after convergence, and B2GP-PLYP is a double hybrid. Each species has the spin that is lowest in ωB97M-V, unless all three other functionals put another lower. PBE0, and r²SCAN more so, tend to spread a hole or an extra electron too widely, which makes such ions too stable. An anion counts only if it holds its electron, in ωB97M-V and at its own structure, since the energy of one that doesn't depends on the basis.", "shared_terms": "Every method's value includes the same spin–orbit shift, from two-component X2C with Boettger's screening, in a split-valence basis, with 30% exact and 70% non-collinear Slater exchange, whose spin part is scaled where a transition metal's spin would otherwise change. In tests that scaling itself lowered a state by up to 0.14 eV (2% of an ionisation energy), and which states had it isn't recorded. The shift can also miss much of a degenerate level's lowering, which matters most in small radicals of heavy metals. Adiabatic values and thresholds are for 0 K, with the same unscaled zero-point energies. Vertical ones have none. An affinity is positive where the anion lies below the neutral.", "neutrals_whose_search_was_refined_in_PBE0-D3(BJ)_in_dft": ["Cu(acac)(thf)", "acac", "Cu(acac)", "THF"]}, "checks_against_measurements": ["On 24 measured vertical ionisation energies of transition metals' compounds (d⁰ and d¹⁰ halides and oxides, metallocenes and two carbonyls), ωB97M-V is off by a mean of 0.22 eV (2.3%), which passes the limit of 5% that was set beforehand, as do its trends. It had no case like this one, so this counts as unchecked.", "On 23 measured adiabatic ionisation energies of transition metals' compounds (small oxides, carbonyls, Cp compounds and three monofluorides), ωB97M-V is off by a mean of 0.22 eV (2.9%), which passes the limit of 5% that was set beforehand, as do its trends. It had no case like this one, so this counts as unchecked.", "On 36 measured adiabatic electron affinities of transition metals' compounds (mostly oxides and carbonyls, with only two halides), ωB97M-V is off by a mean of 0.20 eV (9.8%), which passes the limit of 12% that was set beforehand, as do its trends. It had no case like this one, so this counts as unchecked.", "On 14 measured vertical detachment energies (two thirds of them of metal halides' closed-shell anions), ωB97M-V is off by a mean of 0.13 eV (2.7%), but that is too few to judge. It gave no value for 1 more. Its mean signed error is -2.0%, and its largest is 0.22 eV. Its differences between related molecules are 17% off, and 5 of the 5 that are clearly not zero have the right sign. The other methods' mean errors are PBE0-D3(BJ) 11.1% on 14, r²SCAN-D4 15.0% on 14, B2GP-PLYP-D3(BJ) 5.4% on 14, CCSD(T) 1.2% on 14.", "On 16 measured thresholds of dissociative ionisation (of halomethanes, three hydrides and three carbonyls), ωB97M-V is off by a mean of 0.25 eV (2.1%), which passes the limit of 3% that was set beforehand, as do its trends. It had no case like this one, so this counts as unchecked.", "Vertical affinities and the other thresholds have no check of their own."], "check_of_the_search": "120 of these molecules, of up to 25 atoms, were drawn at random and calculated again from other starts, with twice the search. Of 63 main-group ones, 59 kept their ionisation energies and adiabatic affinity within 0.05 eV (about 0.5% of an ionisation energy), and in 1 a value changed by over 0.2 eV or only one search found the ion. Of 57 with a transition metal, 54 kept their ionisation energies and adiabatic affinity within 0.05 eV (about 0.5% of an ionisation energy), and in none a value changed by over 0.2 eV or only one search found the ion.", "check_in_a_second_code": "Psi4 1.11 repeated ωB97M-V's single points for 56 small molecules drawn at random, from its own first guess and with no search for the electronic state. Of 99 adiabatic ionisation energies and affinities, 88 agree within 0.02 eV (about 0.2% of an ionisation energy, or 1% of an affinity), and 9 differ by over 0.1 eV. In 8 of those Psi4's total energies are the higher, as they would be if it stopped in a higher state. The median difference is 0.3 meV. ", "doubts": ["Some of these results are doubtful; see the notes after them."], "ionisation": {"vertical_ionisation_energy": {"eV": {"ωB97M-V": 6.84, "PBE0-D3(BJ)": 6.58, "r²SCAN-D4": 6.41, "B2GP-PLYP-D3(BJ)": 7.53}, "agreement": "They agree on its sign, and span 1.12 eV (16% of ωB97M-V's).", "of_which_eV": {"spin–orbit": -0.01}}, "adiabatic_ionisation_energy": {"eV": {"ωB97M-V": 6.36, "PBE0-D3(BJ)": 6.13, "r²SCAN-D4": 5.96, "B2GP-PLYP-D3(BJ)": 6.95}, "agreement": "They agree on its sign, and span 0.99 eV (16% of ωB97M-V's).", "of_which_eV": {"zero-point": 0.05, "spin–orbit": 0.0}}, "the_ion's_relaxation_from_the_neutral's_structure_in_ωB97M-V_eV": -0.53, "the_orbital_that_is_emptied_in_ωB97M-V": {"percent_on": {"Cu 3d": 59, "O 2p": 28, "Cu 4s": 5, "C 2p": 4}, "rms_radius_Å": 1.6, "without_that_electron_it_is_a": "doublet"}}, "attachment": {"adiabatic_electron_affinity": {"the_ion_is": "loosely held pieces", "eV": {"ωB97M-V": -0.21, "PBE0-D3(BJ)": -0.11, "r²SCAN-D4": -0.11, "B2GP-PLYP-D3(BJ)": -0.32}, "agreement": "They agree on its sign, and span 0.21 eV (100% of ωB97M-V's).", "of_which_eV": {"zero-point": 0.05, "spin–orbit": 0.0}}, "anion's_vertical_detachment_energy": {"the_ion_is": "loosely held pieces", "eV": {"ωB97M-V": 0.93, "PBE0-D3(BJ)": 1.09, "r²SCAN-D4": 1.36, "B2GP-PLYP-D3(BJ)": 0.99}, "agreement": "They agree on its sign, and span 0.43 eV (46% of ωB97M-V's).", "of_which_eV": {"spin–orbit": 0.0}}, "the_extra_electron's_orbital_in_the_relaxed_anion_in_ωB97M-V": {"percent_on": {"Cu 4s": 78, "beyond the free atoms' filled and partly filled shells": 14}, "rms_radius_Å": 2.3, "without_that_electron_it_is_a": "singlet"}, "notes": ["At the neutral's structure, Cu(acac)(thf)⁻ isn't bound in these calculations, so no vertical affinity is given.", "Cu(acac)(thf)⁻ has 1 stretched or broken Cu–O bond (5.84 Å). Without the long bond, its pieces are C5H7CuO2 (Hirshfeld charge -0.92) and C4H8O (Hirshfeld charge -0.08).", "A spectrum is unlikely to show the adiabatic value, since that form is so unlike the neutral, and a barrier may lie between them.", "In the search's def2-SVP, the lowest form with the neutral's bonds is a doublet 0.1 eV higher, which may not be a minimum.", "In ωB97M-V the anion lies above the neutral and a free electron, so it's at best metastable.", "With its dipole of 4.4 D in ωB97M-V, the neutral may hold an electron very weakly at its own structure, farther out than these bases reach."]}, "breaking": {"a_threshold_is": "The least energy that an electron has to bring, for two parts at rest in their lowest forms. An ion can appear later than that, since no barrier or rate of breaking is calculated, and attachment happens only at the molecule's resonances, which aren't calculated either. A negative threshold means that the step gives out energy. To break a bond into neutrals or an ion pair, an electron usually has to excite the molecule first, which can take several eV more than the energy given. Only the breaks that are listed were calculated, and another, such as one within a ligand or the loss of H2 or HX, may need less.", "breaks": [{"parts": [{"species": "Cu(thf)", "name": "(tetrahydrofuran)copper", "spins": {"Cu(thf)": "doublet"}, "notes": ["Its ions weren't calculated here."]}, {"species": "acac", "name": "the neutral radical of the acetylacetonato ligand", "spins": {"acac": "doublet", "acac⁺": "singlet", "acac⁻": "singlet"}, "in_ωB97M-V_eV": {"adiabatic ionisation energy, to acac⁺ (rearranged)": 8.28, "adiabatic electron affinity": 2.71}, "notes": ["acac⁺ has 1 new O–C contact at a bonding distance (1.54 Å).", "In the search's def2-SVP, the lowest form with the neutral's bonds is a triplet 1.3 eV higher, which may not be a minimum."]}], "thresholds": [{"bond dissociation energy at 0 K": "Cu(acac)(thf) → Cu(thf) + acac", "eV": {"ωB97M-V": 3.99, "PBE0-D3(BJ)": 3.83, "r²SCAN-D4": 4.02, "B2GP-PLYP-D3(BJ)": 4.16}, "agreement": "They agree on its sign, and span 0.33 eV (8% of ωB97M-V's).", "of_which_eV": {"zero-point": -0.1, "spin–orbit": 0.0}}, {"dissociative ionisation": "e⁻ + Cu(acac)(thf) → Cu(thf) + acac⁺ (rearranged) + 2 e⁻", "eV": {"ωB97M-V": 12.28, "PBE0-D3(BJ)": 12.2, "r²SCAN-D4": 12.44, "B2GP-PLYP-D3(BJ)": 12.48}, "agreement": "They agree on its sign, and span 0.28 eV (2% of ωB97M-V's).", "of_which_eV": {"zero-point": -0.08, "spin–orbit": 0.0}, "dissociation_energy_of_Cu(acac)(thf)⁺_into_these_in_ωB97M-V_eV": 5.92}, {"dissociative attachment": "e⁻ + Cu(acac)(thf) → Cu(thf) + acac⁻", "eV": {"ωB97M-V": 1.28, "PBE0-D3(BJ)": 1.14, "r²SCAN-D4": 1.31, "B2GP-PLYP-D3(BJ)": 1.35}, "agreement": "They agree on its sign, and span 0.21 eV (16% of ωB97M-V's).", "of_which_eV": {"zero-point": -0.09, "spin–orbit": 0.0}, "dissociation_energy_of_Cu(acac)(thf)⁻_into_these_in_ωB97M-V_eV": 1.07}]}, {"parts": [{"species": "Cu(acac)", "name": "(acetylacetonato)copper", "spins": {"Cu(acac)": "singlet", "Cu(acac)⁺": "doublet", "Cu(acac)⁻": "doublet"}, "in_ωB97M-V_eV": {"adiabatic ionisation energy": 7.74, "adiabatic electron affinity": 0.3}}, {"species": "THF", "name": "tetrahydrofuran", "spins": {"THF": "singlet", "THF⁺": "doublet"}, "in_ωB97M-V_eV": {"adiabatic ionisation energy": 9.22}, "notes": ["No form of THF⁻ was found that holds its electron and lies less than 1 eV above THF, in ωB97X-D3(BJ) and without zero-point energy."]}], "thresholds": [{"bond dissociation energy at 0 K": "Cu(acac)(thf) → Cu(acac) + THF", "eV": {"ωB97M-V": 0.87, "PBE0-D3(BJ)": 0.86, "r²SCAN-D4": 0.99, "B2GP-PLYP-D3(BJ)": 0.95}, "agreement": "They agree on its sign, and span 0.13 eV (15% of ωB97M-V's).", "of_which_eV": {"zero-point": -0.04, "spin–orbit": 0.0}}, {"dissociative ionisation": "e⁻ + Cu(acac)(thf) → Cu(acac)⁺ + THF + 2 e⁻", "eV": {"ωB97M-V": 8.61, "PBE0-D3(BJ)": 8.34, "r²SCAN-D4": 8.24, "B2GP-PLYP-D3(BJ)": 9.36}, "agreement": "They agree on its sign, and span 1.12 eV (13% of ωB97M-V's).", "of_which_eV": {"zero-point": -0.03, "spin–orbit": 0.0}, "dissociation_energy_of_Cu(acac)(thf)⁺_into_these_in_ωB97M-V_eV": 2.25}, {"dissociative ionisation": "e⁻ + Cu(acac)(thf) → Cu(acac) + THF⁺ + 2 e⁻", "eV": {"ωB97M-V": 10.1, "PBE0-D3(BJ)": 9.92, "r²SCAN-D4": 9.9, "B2GP-PLYP-D3(BJ)": 10.27}, "agreement": "They agree on its sign, and span 0.37 eV (4% of ωB97M-V's).", "of_which_eV": {"zero-point": -0.13, "spin–orbit": 0.0}, "dissociation_energy_of_Cu(acac)(thf)⁺_into_these_in_ωB97M-V_eV": 3.74}, {"dissociative attachment": "e⁻ + Cu(acac)(thf) → Cu(acac)⁻ + THF", "eV": {"ωB97M-V": 0.58, "PBE0-D3(BJ)": 0.45, "r²SCAN-D4": 0.47, "B2GP-PLYP-D3(BJ)": 0.68}, "agreement": "They agree on its sign, and span 0.23 eV (40% of ωB97M-V's).", "of_which_eV": {"zero-point": -0.09, "spin–orbit": 0.0}, "dissociation_energy_of_Cu(acac)(thf)⁻_into_these_in_ωB97M-V_eV": 0.37}, {"ion pair": "e⁻ + Cu(acac)(thf) → Cu(acac)⁻ + THF⁺ + e⁻", "eV": {"ωB97M-V": 9.8, "PBE0-D3(BJ)": 9.5, "r²SCAN-D4": 9.39, "B2GP-PLYP-D3(BJ)": 10.01}, "agreement": "They agree on its sign, and span 0.62 eV (6% of ωB97M-V's).", "of_which_eV": {"zero-point": -0.18, "spin–orbit": 0.0}}]}], "notes": ["Some or all of the channels that give an ion of Cu(thf) are missing here, and they may need much less than those given."]}, "structures": [{"species": "Cu(acac)(thf)", "spin": "singlet", "in_ωB97X-D3(BJ)": {"parts": [{"part": "Cu", "count": 1, "Hirshfeld_charge_e": 0.31}, {"part": "acac", "count": 1, "distances_Å": {"Cu–O": [1.906, 2.088]}, "Hirshfeld_charge_e": -0.48}, {"part": "thf", "count": 1, "distances_Å": {"Cu–O": 1.982}, "Hirshfeld_charge_e": 0.17}], "angles_degrees": {"O–Cu–O": [98, 102, 160]}, "zero_point_energy_eV": 6.326, "atoms_Å": "Cu 0.000 0.000 0.000; C 0.664 -1.759 -3.728; C 0.432 -1.622 -2.236; O 0.298 -0.422 -1.835; C 0.388 -2.795 -1.458; C 0.186 -2.901 -0.058; C 0.179 -4.291 0.554; O 0.008 -1.948 0.750; H 0.776 -2.803 -4.050; H 1.568 -1.193 -4.002; H -0.181 -1.301 -4.264; H 0.526 -3.733 -1.997; H -0.783 -4.450 1.065; H 0.968 -4.347 1.321; H 0.334 -5.089 -0.185; C -1.442 2.501 3.147; C -1.531 1.064 3.671; C -0.408 0.373 2.908; O -0.348 1.065 1.635; C -1.121 2.282 1.673; H -2.366 3.079 3.291; H -0.619 3.041 3.644; H -1.403 0.989 4.760; H -2.504 0.619 3.408; H -0.570 -0.693 2.702; H 0.567 0.501 3.407; H -0.518 3.082 1.218; H -2.034 2.138 1.071"}}, {"species": "Cu(acac)(thf)⁺", "spin": "doublet", "⟨S²⟩_in_ωB97M-V": 0.75, "spins_relaxed": ["doublet", "quartet"], "starts_relaxed": {"by the learned potential": 28, "by DFT": 4}, "in_ωB97X-D3(BJ)": {"parts": [{"part": "Cu", "count": 1, "Hirshfeld_charge_e": 0.72, "Hirshfeld_spin": 0.65}, {"part": "acac", "count": 1, "distances_Å": {"Cu–O": [1.808, 1.861]}, "Hirshfeld_charge_e": -0.04, "Hirshfeld_spin": 0.31}, {"part": "thf", "count": 1, "distances_Å": {"Cu–O": 1.907}, "Hirshfeld_charge_e": 0.32, "Hirshfeld_spin": 0.04}], "angles_degrees": {"O–Cu–O": [100, 103, 157]}, "zero_point_energy_eV": 6.371, "atoms_Å": "Cu 0.000 0.000 0.000; C 1.064 -1.608 -3.611; C 0.609 -1.551 -2.183; O 0.527 -0.362 -1.691; C 0.308 -2.721 -1.473; C -0.120 -2.762 -0.138; C -0.414 -4.075 0.528; O -0.295 -1.731 0.616; H 1.120 -2.637 -3.985; H 2.053 -1.130 -3.690; H 0.368 -1.024 -4.232; H 0.418 -3.670 -1.997; H -1.456 -4.072 0.883; H 0.234 -4.182 1.412; H -0.257 -4.925 -0.146; C -1.608 2.360 3.074; C -1.031 1.143 3.804; C 0.071 0.673 2.867; O -0.393 1.071 1.527; C -1.595 1.909 1.624; H -2.621 2.623 3.409; H -0.963 3.242 3.208; H -0.637 1.388 4.800; H -1.797 0.361 3.922; H 0.223 -0.415 2.854; H 1.028 1.188 3.036; H -1.488 2.721 0.892; H -2.467 1.285 1.372"}}, {"species": "Cu(acac)(thf)⁻", "spin": "doublet", "⟨S²⟩_in_ωB97M-V": 0.75, "starts_relaxed": {"by the learned potential": 24, "by DFT": 3}, "in_ωB97X-D3(BJ)": {"parts": [{"part": "Cu", "count": 1, "Hirshfeld_charge_e": -0.27, "Hirshfeld_spin": 0.9}, {"part": "acac", "count": 1, "distances_Å": {"Cu–O": [2.126, 2.128]}, "Hirshfeld_charge_e": -0.65, "Hirshfeld_spin": 0.07}, {"part": "thf", "count": 1, "distances_Å": {"Cu–O": 5.835}, "Hirshfeld_charge_e": -0.08, "Hirshfeld_spin": 0.03}], "angles_degrees": {"O–Cu–O": [60, 61, 88]}, "zero_point_energy_eV": 6.271, "atoms_Å": "Cu 0.000 0.000 0.000; C 3.485 -2.165 1.653; C 2.625 -1.355 0.686; O 1.484 -1.045 1.107; C 3.190 -1.028 -0.572; C 2.558 -0.292 -1.606; C 3.349 -0.066 -2.892; O 1.408 0.210 -1.581; H 4.490 -2.383 1.261; H 2.969 -3.112 1.878; H 3.576 -1.611 2.601; H 4.205 -1.383 -0.767; H 3.403 1.016 -3.092; H 2.800 -0.525 -3.730; H 4.367 -0.481 -2.854; C 2.785 2.506 0.803; C 3.148 1.843 2.151; C 4.642 1.537 1.999; O 5.143 2.527 1.104; C 4.142 2.645 0.090; H 2.084 1.893 0.219; H 2.315 3.488 0.959; H 2.987 2.541 2.987; H 2.547 0.941 2.338; H 4.794 0.531 1.565; H 5.216 1.610 2.937; H 4.289 3.614 -0.411; H 4.274 1.837 -0.652"}}], "notes_on_the_results": {"doubts": ["The double hybrid lies 0.75 eV outside the other functionals' range for e⁻ + Cu(acac)(thf) → Cu(acac)⁺ + THF + 2 e⁻ (and over 0.6 eV for the vertical ionisation energy). Either side may be wrong, as where one determinant describes a species badly."]}, "run_times": ["ωB97X-D3(BJ) relaxations of a neutral species, with its vibrations, and its single points in four functionals and with spin–orbit coupling, and its ions at that structure, its Hartree–Fock orbitals and its dipole in small fields, in PySCF (28 atoms): 2,026 s on 16 vCPUs (Intel Xeon).", "search over the ions' shapes, conformers and spins, with the learned potential OrbMol-v2, 4 runs (13 to 28 atoms): 40 to 176 s each on 4 vCPUs (AMD EPYC).", "ωB97X-D3(BJ) relaxations of a cation, with its vibrations, and its single points in four functionals and with spin–orbit coupling, in PySCF (28 atoms): 2,304 s on 16 vCPUs (AMD EPYC).", "ωB97X-D3(BJ) relaxations of an anion, with its vibrations, and its single points in four functionals and with spin–orbit coupling, in PySCF (28 atoms): 5,837 s on 16 vCPUs (AMD EPYC).", "search over shapes, conformers and spins, with the learned potential OrbMol-v2 (14 atoms): 29 s on 4 vCPUs (AMD EPYC).", "ωB97X-D3(BJ) relaxations of a neutral species, with its vibrations, and its single points in four functionals and with spin–orbit coupling, in PySCF (14 atoms): 470 s on 8 vCPUs (AMD EPYC).", "ωB97X-D3(BJ) relaxations of a neutral species, with its vibrations, and its single points in four functionals and with spin–orbit coupling, and its ions at that structure, its Hartree–Fock orbitals and its dipole in small fields, in PySCF, 2 runs (14 to 15 atoms): 653 to 777 s each on 8 vCPUs (AMD EPYC, Intel Xeon).", "ωB97X-D3(BJ) relaxations of a cation, with its vibrations, and its single points in four functionals and with spin–orbit coupling, in PySCF, 2 runs (14 to 15 atoms): 431 to 1,081 s each on 8 vCPUs (AMD EPYC).", "ωB97X-D3(BJ) relaxations of an anion, with its vibrations, and its single points in four functionals and with spin–orbit coupling, in PySCF, 2 runs (14 to 15 atoms): 517 to 1,000 s each on 8 vCPUs (AMD EPYC, Intel Xeon).", "ωB97X-D3(BJ) relaxations of a neutral species, with its vibrations, and its single points in four functionals and with spin–orbit coupling, and its ions at that structure, its Hartree–Fock orbitals and its dipole in small fields, in PySCF (13 atoms): 278 s on 4 vCPUs (AMD EPYC).", "ωB97X-D3(BJ) relaxations of a cation, with its vibrations, and its single points in four functionals and with spin–orbit coupling, in PySCF (13 atoms): 252 s on 4 vCPUs (AMD EPYC).", "ωB97X-D3(BJ) relaxations of an anion, in PySCF (13 atoms): 40 s on 4 vCPUs (Intel Xeon)."]}